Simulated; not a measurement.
{"formula": "SrNi6P2", "space_group": "Cmmm", "property": "orbital make-up of the electronic states", "method": {"name": "r²SCAN, with Löwdin's projections of the states", "program": "our DFT code", "known_error": "In our tests on 61 crystals, our DFT code and VASP agreed within 0.05 eV on a centre and 1 point on a share nine times in ten, but another choice of orbitals often changes a share by 10 to 60% of itself, and typically moves a centre by 0.1 eV, or by 0.3 for an early metal's d and 0.7 for a metal's p."}, "notes": ["Our DFT code projects the states on free atoms' orbitals, made orthogonal by Löwdin's method, and our own script averages over energy, so counts and shares are approximate.", "A shell's centre is the mean energy of the middle 80% of its filled states, over all its element's atoms, and its marks are the means around their 10% and 90% points. Its count includes its share of the bonds, so a formally empty shell has one too.", "Energies are from the Fermi level, and states are counted down to −12 eV, or −17 for P 3p. A shell may have gaps between its marks, so its centre is a mean and needn't be a level. Weight in a distant band can pull a mark far out, and the centre too.", "Densities of states are of both spins, and are converged to about 5%, except beside narrow peaks and in dips. Those at the Fermi level are averaged over about 0.1 eV, so beside a steep edge they take in its tail.", "The rest of the states lies in shells that aren't named, such as most elements' outer s, or in no orbital, as between the atoms. Most metals' empty p shells aren't projected on, so their neighbours' counts and shares take in part of that weight.", "The empty d shell of Sr is projected on for the shares, and not for the counts.", "The d shell of Sr is wide enough to take in part of the neighbours' states, so its weight at the Fermi level can be too high.", "The remaining notes are on the crystal's structure and ground state.", "r²SCAN can give a metal moments that are too large, or that the real one lacks, and can choose the wrong order."], "values": {"filled_shells": {"Ni 3d": {"electrons_per_atom": 8.9, "centre_eV": -2.06, "lower_mark_eV": -4.0, "upper_mark_eV": -0.6}, "P 3p": {"electrons_per_atom": 4.1, "centre_eV": -4.39, "lower_mark_eV": -6.2, "upper_mark_eV": -1.2}}, "states_at_the_fermi_level_per_eV_per_atom": 0.65, "mean_states_per_eV_per_atom_in_ranges_from_the_fermi_level": {"−1.5 to 0 eV": 1.56, "−0.3 to 0 eV": 1.03, "0 to 0.3 eV": 0.68, "0 to 1.5 eV": 0.49}, "shares_at_the_fermi_level_percent": {"Ni 3d": 75, "P 3p": 13, "Sr 4d": 4, "the rest": 9}, "states_at_the_fermi_level_per_eV_per_atom_of_its_element": {"Sr 4d": 0.21, "Ni 3d": 0.73, "P 3p": 0.37}}, "structure": {"cell": {"a": 5.284, "b": 5.641, "c": 8.478}, "sites": [["Sr", "2a", 0, 0, 0], ["Ni", "2c", 0.5, 0, 0.5], ["Ni", "2d", 0, 0, 0.5], ["Ni", "8m", 0.25, 0.25, 0.3229], ["P", "4l", 0, 0.5, 0.2057]], "relaxed_in": "r²SCAN", "starting_structure": "a calculated one from the Alexandria database"}, "ground_state": {"method": "r²SCAN", "program": "our DFT code", "energy_above_hull_meV_per_atom": 91, "magnetic_order": "ferromagnetic"}, "notes_on_the_results": {"notes": ["Within 1.5 eV of the Fermi level the density of states, per eV and atom and averaged over about 0.1 eV, is highest (2.19) at −0.90 eV. Within 1.5 eV of the Fermi level it is lowest (0.31) at the upper end of that range.", "The remaining notes are on the crystal's structure and ground state.", "The crystal's relaxation began in space group P4/mmm with 9 atoms in the primitive cell, and didn't keep that symmetry."]}, "run_times": {"this_property": ["Our DFT code, r²SCAN single point with density of states, 2 runs (36 atoms, 140 k-points, 624-point k-mesh for the density of states, spin-polarised): 8.8 to 11 min each on 16 vCPUs (AMD EPYC).", "Of these, the runs added for the analysis of the shells (methods run: r²SCAN) used 2.4 vCPU-hours.", "Of these, the runs added for the analysis of the Fermi level (methods run: r²SCAN) used 3.0 vCPU-hours.", "A calculation may also rest on runs that weren't added for it."]}}